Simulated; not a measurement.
{"series": "The resistance that guests add to the (10-13)[1-210] symmetric tilt boundary of Ru (hcp)", "what_changes": "the guest", "about": "These values are gathered from the members' own records, and the series may have further members that aren't given here. A pair of members is compared in the methods that have both. The methods disagree on it if two put it in opposite orders, each by more than any stated margin, and it's otherwise too close to tell if one is within that margin. Signs are counted likewise. A percentage is null where the mean size is within the margin. Agreement between methods doesn't show that they're right.", "quantities": [{"quantity": "the added specific resistance at 1.5 guests per nm², in fΩ m²", "methods_and_checks": [{"for": ["Ag", "Al", "B", "C", "Cl", "Cu", "F", "H", "Mg", "Mo", "N", "Ni", "O", "P", "S", "Si", "Sn", "Ta", "Ti", "W", "Zn"], "about": "Landauer transmission from plane-wave DFT, in r²SCAN, PBEsol and LAK (the meta-GGA of Lebeda, Aschebrock and Kümmel), across one flat, ordered boundary that r²SCAN relaxed from potentials' proposals. The resistance leaves out the perfect crystals' ballistic one. We found no usable measurement of what a known amount of an impurity adds to a boundary's resistance. On elemental metals' clean boundaries this method missed its lab check, as in earlier studies, since real polycrystals resisted up to several times as much. The guests are an ordered array, relaxed from the lowest site that a dilute search found."}, {"for": ["Co", "Mn"], "about": "The resistance leaves out the perfect crystals' ballistic one. We found no usable measurement of what a known amount of an impurity adds to a boundary's resistance. On elemental metals' clean boundaries this method missed its lab check, as in earlier studies, since real polycrystals resisted up to several times as much. The guests are an ordered array, relaxed from the lowest site that a dilute search found."}], "members": [{"member": "Ag", "note": "The clean boundary has 0.319 fΩ m² in r²SCAN. In r²SCAN and PBEsol and LAK this cell or the clean one lacks the second, refined self-consistent run, so their difference is less sure. In the transmission's longer slab r²SCAN leaves a force of 0.15 eV/Å on a relaxed atom.", "r²SCAN": 0.079, "PBEsol": 0.079, "LAK": 0.081}, {"member": "Al", "note": "The clean boundary has 0.319 fΩ m² in r²SCAN. In r²SCAN and PBEsol and LAK this cell or the clean one lacks the second, refined self-consistent run, so their difference is less sure. In the transmission's longer slab r²SCAN leaves a force of 0.16 eV/Å on a relaxed atom.", "r²SCAN": 0.087, "PBEsol": 0.087, "LAK": 0.088}, {"member": "B", "note": "The clean boundary has 0.319 fΩ m² in r²SCAN. In r²SCAN and PBEsol and LAK this cell or the clean one lacks the second, refined self-consistent run, so their difference is less sure. In the transmission's longer slab r²SCAN leaves a force of 0.15 eV/Å on a relaxed atom.", "r²SCAN": 0.012, "PBEsol": 0.012, "LAK": 0.014}, {"member": "C", "note": "The clean boundary has 0.319 fΩ m² in r²SCAN. In r²SCAN and PBEsol and LAK this cell or the clean one lacks the second, refined self-consistent run, so their difference is less sure. In the transmission's longer slab r²SCAN leaves a force of 0.16 eV/Å on a relaxed atom.", "r²SCAN": 0.007, "PBEsol": 0.006, "LAK": 0.008}, {"member": "Cl", "note": "The clean boundary has 0.319 fΩ m² in r²SCAN. In r²SCAN and PBEsol and LAK this cell or the clean one lacks the second, refined self-consistent run, so their difference is less sure. In the transmission's longer slab r²SCAN leaves a force of 0.17 eV/Å on a relaxed atom.", "r²SCAN": 0.099, "PBEsol": 0.101, "LAK": 0.099}, {"member": "Co", "r²SCAN": 0.024, "PBEsol": 0.006, "LDA": 0.005}, {"member": "Cu", "note": "The clean boundary has 0.319 fΩ m² in r²SCAN. In r²SCAN and PBEsol and LAK this cell or the clean one lacks the second, refined self-consistent run, so their difference is less sure. In the transmission's longer slab r²SCAN leaves a force of 0.16 eV/Å on a relaxed atom.", "r²SCAN": 0.058, "PBEsol": 0.058, "LAK": 0.059}, {"member": "F", "note": "The clean boundary has 0.318 fΩ m² in r²SCAN. In r²SCAN and PBEsol and LAK this cell or the clean one lacks the second, refined self-consistent run, so their difference is less sure. In the transmission's longer slab r²SCAN leaves a force of 0.16 eV/Å on a relaxed atom.", "r²SCAN": 0.102, "PBEsol": 0.102, "LAK": 0.103}, {"member": "H", "note": "The clean boundary has 0.318 fΩ m² in r²SCAN. In r²SCAN and PBEsol and LAK this cell or the clean one lacks the second, refined self-consistent run, so their difference is less sure. In the transmission's longer slab r²SCAN leaves a force of 0.15 eV/Å on a relaxed atom.", "r²SCAN": 0.004, "PBEsol": 0.004, "LAK": 0.004}, {"member": "Mg", "note": "The clean boundary has 0.319 fΩ m² in r²SCAN. In r²SCAN and PBEsol and LAK this cell or the clean one lacks the second, refined self-consistent run, so their difference is less sure. In the transmission's longer slab r²SCAN leaves a force of 0.16 eV/Å on a relaxed atom.", "r²SCAN": 0.115, "PBEsol": 0.116, "LAK": 0.116}, {"member": "Mn", "r²SCAN": 0.043, "PBEsol": 0.022, "LDA": 0.016}, {"member": "Mo", "note": "The clean boundary has 0.319 fΩ m² in r²SCAN. In r²SCAN and PBEsol and LAK this cell or the clean one lacks the second, refined self-consistent run, so their difference is less sure. In the transmission's longer slab r²SCAN leaves a force of 0.16 eV/Å on a relaxed atom.", "r²SCAN": 0.031, "PBEsol": 0.029, "LAK": 0.033}, {"member": "N", "note": "The clean boundary has 0.318 fΩ m² in r²SCAN. In r²SCAN and PBEsol and LAK this cell or the clean one lacks the second, refined self-consistent run, so their difference is less sure. In the transmission's longer slab r²SCAN leaves a force of 0.16 eV/Å on a relaxed atom.", "r²SCAN": 0.041, "PBEsol": 0.04, "LAK": 0.043}, {"member": "Ni", "note": "The clean boundary has 0.319 fΩ m² in r²SCAN. In r²SCAN and PBEsol and LAK this cell or the clean one lacks the second, refined self-consistent run, so their difference is less sure. In the transmission's longer slab r²SCAN leaves a force of 0.16 eV/Å on a relaxed atom.", "r²SCAN": 0.027, "PBEsol": 0.027, "LAK": 0.027}, {"member": "O", "note": "The clean boundary has 0.318 fΩ m² in r²SCAN. In r²SCAN and PBEsol and LAK this cell or the clean one lacks the second, refined self-consistent run, so their difference is less sure. In the transmission's longer slab r²SCAN leaves a force of 0.16 eV/Å on a relaxed atom.", "r²SCAN": 0.058, "PBEsol": 0.056, "LAK": 0.06}, {"member": "P", "note": "The clean boundary has 0.319 fΩ m² in r²SCAN. In r²SCAN and PBEsol and LAK this cell or the clean one lacks the second, refined self-consistent run, so their difference is less sure. In the transmission's longer slab r²SCAN leaves a force of 0.16 eV/Å on a relaxed atom.", "r²SCAN": 0.087, "PBEsol": 0.087, "LAK": 0.088}, {"member": "S", "note": "The clean boundary has 0.319 fΩ m² in r²SCAN. In r²SCAN and PBEsol and LAK this cell or the clean one lacks the second, refined self-consistent run, so their difference is less sure. In the transmission's longer slab r²SCAN leaves a force of 0.17 eV/Å on a relaxed atom.", "r²SCAN": 0.079, "PBEsol": 0.079, "LAK": 0.081}, {"member": "Si", "note": "The clean boundary has 0.319 fΩ m² in r²SCAN. In r²SCAN and PBEsol and LAK this cell or the clean one lacks the second, refined self-consistent run, so their difference is less sure. In the transmission's longer slab r²SCAN leaves a force of 0.16 eV/Å on a relaxed atom.", "r²SCAN": 0.086, "PBEsol": 0.086, "LAK": 0.087}, {"member": "Sn", "note": "The clean boundary has 0.319 fΩ m² in r²SCAN. In r²SCAN and PBEsol and LAK this cell or the clean one lacks the second, refined self-consistent run, so their difference is less sure. In the transmission's longer slab r²SCAN leaves a force of 0.15 eV/Å on a relaxed atom.", "r²SCAN": 0.121, "PBEsol": 0.122, "LAK": 0.121}, {"member": "Ta", "note": "The clean boundary has 0.319 fΩ m² in r²SCAN. In r²SCAN and PBEsol and LAK this cell or the clean one lacks the second, refined self-consistent run, so their difference is less sure. In the transmission's longer slab r²SCAN leaves a force of 0.16 eV/Å on a relaxed atom.", "r²SCAN": 0.065, "PBEsol": 0.063, "LAK": 0.069}, {"member": "Ti", "note": "The clean boundary has 0.319 fΩ m² in r²SCAN. In r²SCAN and PBEsol and LAK this cell or the clean one lacks the second, refined self-consistent run, so their difference is less sure. In the transmission's longer slab r²SCAN leaves a force of 0.16 eV/Å on a relaxed atom.", "r²SCAN": 0.073, "PBEsol": 0.072, "LAK": 0.076}, {"member": "W", "note": "The clean boundary has 0.319 fΩ m² in r²SCAN. In r²SCAN and PBEsol and LAK this cell or the clean one lacks the second, refined self-consistent run, so their difference is less sure. In the transmission's longer slab r²SCAN leaves a force of 0.16 eV/Å on a relaxed atom.", "r²SCAN": 0.037, "PBEsol": 0.035, "LAK": 0.041}, {"member": "Zn", "note": "The clean boundary has 0.319 fΩ m² in r²SCAN. In r²SCAN and PBEsol and LAK this cell or the clean one lacks the second, refined self-consistent run, so their difference is less sure. In the transmission's longer slab r²SCAN leaves a force of 0.16 eV/Å on a relaxed atom.", "r²SCAN": 0.079, "PBEsol": 0.079, "LAK": 0.079}], "agreement": {"margin": 0.0096, "PBEsol against r²SCAN": {"on_each_member's_sign": {"agree": 20, "disagree": 0, "too_close_to_tell": 3}, "on_each_pair's_order": {"agree": 213, "disagree": 0, "too_close_to_tell": 40}, "mean_difference": -0.002, "mean_absolute_difference_as_percent_of_the_mean_size": 3.8, "mean_absolute_difference_in_changes_between_members_as_percent_of_their_mean_size": 10.3}, "LAK against r²SCAN": {"on_each_member's_sign": {"agree": 19, "disagree": 0, "too_close_to_tell": 2}, "on_each_pair's_order": {"agree": 180, "disagree": 0, "too_close_to_tell": 30}, "mean_difference": 0.00143, "mean_absolute_difference_as_percent_of_the_mean_size": 2.2, "mean_absolute_difference_in_changes_between_members_as_percent_of_their_mean_size": 3.3}, "LDA against r²SCAN": {"on_each_member's_sign": {"agree": 1, "disagree": 0, "too_close_to_tell": 1}, "on_each_pair's_order": {"agree": 1, "disagree": 0}, "mean_difference": -0.023, "mean_absolute_difference_as_percent_of_the_mean_size": 68.7, "mean_absolute_difference_in_changes_between_members_as_percent_of_their_mean_size": 42.1}}}, {"quantity": "the added specific resistance at 2.25 guests per nm², in fΩ m²", "methods_and_checks": [{"for": ["Ag", "Al", "B", "C", "Cl", "Cu", "F", "H", "Mg", "Mo", "N", "Ni", "O", "P", "S", "Si", "Sn", "Ta", "Ti", "W", "Zn"], "about": "Landauer transmission from plane-wave DFT, in r²SCAN, PBEsol and LAK (the meta-GGA of Lebeda, Aschebrock and Kümmel), across one flat, ordered boundary that r²SCAN relaxed from potentials' proposals. The resistance leaves out the perfect crystals' ballistic one. We found no usable measurement of what a known amount of an impurity adds to a boundary's resistance. On elemental metals' clean boundaries this method missed its lab check, as in earlier studies, since real polycrystals resisted up to several times as much. The guests are an ordered array, relaxed from the lowest site that a dilute search found."}, {"for": ["Co", "Mn"], "about": "The resistance leaves out the perfect crystals' ballistic one. We found no usable measurement of what a known amount of an impurity adds to a boundary's resistance. On elemental metals' clean boundaries this method missed its lab check, as in earlier studies, since real polycrystals resisted up to several times as much. The guests are an ordered array, relaxed from the lowest site that a dilute search found."}], "members": [{"member": "Ag", "note": "The clean boundary has 0.319 fΩ m² in r²SCAN. In r²SCAN and PBEsol and LAK this cell or the clean one lacks the second, refined self-consistent run, so their difference is less sure. In the transmission's longer slab r²SCAN leaves a force of 0.14 eV/Å on a relaxed atom.", "r²SCAN": 0.139, "PBEsol": 0.138, "LAK": 0.142}, {"member": "Al", "note": "The clean boundary has 0.319 fΩ m² in r²SCAN. In r²SCAN and PBEsol and LAK this cell or the clean one lacks the second, refined self-consistent run, so their difference is less sure. In the transmission's longer slab r²SCAN leaves a force of 0.16 eV/Å on a relaxed atom.", "r²SCAN": 0.159, "PBEsol": 0.158, "LAK": 0.161}, {"member": "B", "note": "The clean boundary has 0.319 fΩ m² in r²SCAN. In r²SCAN and PBEsol and LAK this cell or the clean one lacks the second, refined self-consistent run, so their difference is less sure. In the transmission's longer slab r²SCAN leaves a force of 0.14 eV/Å on a relaxed atom.", "r²SCAN": 0.032, "PBEsol": 0.031, "LAK": 0.034}, {"member": "C", "note": "The clean boundary has 0.319 fΩ m² in r²SCAN. In r²SCAN and PBEsol and LAK this cell or the clean one lacks the second, refined self-consistent run, so their difference is less sure. In the transmission's longer slab r²SCAN leaves a force of 0.14 eV/Å on a relaxed atom.", "r²SCAN": 0.025, "PBEsol": 0.024, "LAK": 0.027}, {"member": "Cl", "note": "The clean boundary has 0.319 fΩ m² in r²SCAN. In r²SCAN and PBEsol and LAK this cell or the clean one lacks the second, refined self-consistent run, so their difference is less sure. In the transmission's longer slab r²SCAN leaves a force of 0.16 eV/Å on a relaxed atom.", "r²SCAN": 0.161, "PBEsol": 0.16, "LAK": 0.163}, {"member": "Co", "r²SCAN": 0.039, "PBEsol": 0.012, "LDA": 0.012}, {"member": "Cu", "note": "The clean boundary has 0.319 fΩ m² in r²SCAN. In r²SCAN and PBEsol and LAK this cell or the clean one lacks the second, refined self-consistent run, so their difference is less sure. In the transmission's longer slab r²SCAN leaves a force of 0.15 eV/Å on a relaxed atom.", "r²SCAN": 0.097, "PBEsol": 0.096, "LAK": 0.097}, {"member": "F", "note": "The clean boundary has 0.318 fΩ m² in r²SCAN. In r²SCAN and PBEsol and LAK this cell or the clean one lacks the second, refined self-consistent run, so their difference is less sure. In the transmission's longer slab r²SCAN leaves a force of 0.16 eV/Å on a relaxed atom.", "r²SCAN": 0.173, "PBEsol": 0.172, "LAK": 0.174}, {"member": "H", "note": "The clean boundary has 0.318 fΩ m² in r²SCAN. In r²SCAN and PBEsol and LAK this cell or the clean one lacks the second, refined self-consistent run, so their difference is less sure. In the transmission's longer slab r²SCAN leaves a force of 0.14 eV/Å on a relaxed atom.", "r²SCAN": 0.012, "PBEsol": 0.012, "LAK": 0.011}, {"member": "Mg", "note": "The clean boundary has 0.319 fΩ m² in r²SCAN. In r²SCAN and PBEsol and LAK this cell or the clean one lacks the second, refined self-consistent run, so their difference is less sure. In the transmission's longer slab r²SCAN leaves a force of 0.13 eV/Å on a relaxed atom.", "r²SCAN": 0.191, "PBEsol": 0.189, "LAK": 0.194}, {"member": "Mn", "r²SCAN": 0.078, "PBEsol": 0.039, "LDA": 0.029}, {"member": "Mo", "note": "The clean boundary has 0.319 fΩ m² in r²SCAN. In r²SCAN and PBEsol and LAK this cell or the clean one lacks the second, refined self-consistent run, so their difference is less sure. In the transmission's longer slab r²SCAN leaves a force of 0.14 eV/Å on a relaxed atom.", "r²SCAN": 0.049, "PBEsol": 0.048, "LAK": 0.052}, {"member": "N", "note": "The clean boundary has 0.318 fΩ m² in r²SCAN. In r²SCAN and PBEsol and LAK this cell or the clean one lacks the second, refined self-consistent run, so their difference is less sure. In the transmission's longer slab r²SCAN leaves a force of 0.15 eV/Å on a relaxed atom.", "r²SCAN": 0.072, "PBEsol": 0.069, "LAK": 0.076}, {"member": "Ni", "note": "The clean boundary has 0.319 fΩ m² in r²SCAN. In r²SCAN and PBEsol and LAK this cell or the clean one lacks the second, refined self-consistent run, so their difference is less sure. In the transmission's longer slab r²SCAN leaves a force of 0.15 eV/Å on a relaxed atom.", "r²SCAN": 0.046, "PBEsol": 0.046, "LAK": 0.047}, {"member": "O", "note": "The clean boundary has 0.318 fΩ m² in r²SCAN. In r²SCAN and PBEsol and LAK this cell or the clean one lacks the second, refined self-consistent run, so their difference is less sure. In the transmission's longer slab r²SCAN leaves a force of 0.15 eV/Å on a relaxed atom.", "r²SCAN": 0.099, "PBEsol": 0.096, "LAK": 0.104}, {"member": "P", "note": "The clean boundary has 0.319 fΩ m² in r²SCAN. In r²SCAN and PBEsol and LAK this cell or the clean one lacks the second, refined self-consistent run, so their difference is less sure. In the transmission's longer slab r²SCAN leaves a force of 0.16 eV/Å on a relaxed atom.", "r²SCAN": 0.139, "PBEsol": 0.137, "LAK": 0.143}, {"member": "S", "note": "The clean boundary has 0.319 fΩ m² in r²SCAN. From its start at the searched site the grains slid by 0.1 Å, and neighbours' distances changed by up to 0.8 Å. So the boundary has changed its form, and the added resistance includes that. In r²SCAN and PBEsol and LAK this cell or the clean one lacks the second, refined self-consistent run, so their difference is less sure. In the transmission's longer slab r²SCAN leaves a force of 0.16 eV/Å on a relaxed atom.", "r²SCAN": 0.135, "PBEsol": 0.134, "LAK": 0.137}, {"member": "Si", "note": "The clean boundary has 0.319 fΩ m² in r²SCAN. In r²SCAN and PBEsol and LAK this cell or the clean one lacks the second, refined self-consistent run, so their difference is less sure. In the transmission's longer slab r²SCAN leaves a force of 0.16 eV/Å on a relaxed atom.", "r²SCAN": 0.149, "PBEsol": 0.147, "LAK": 0.152}, {"member": "Sn", "note": "The clean boundary has 0.319 fΩ m² in r²SCAN. In r²SCAN and PBEsol and LAK this cell or the clean one lacks the second, refined self-consistent run, so their difference is less sure. In the transmission's longer slab r²SCAN leaves a force of 0.14 eV/Å on a relaxed atom.", "r²SCAN": 0.205, "PBEsol": 0.206, "LAK": 0.206}, {"member": "Ta", "note": "The clean boundary has 0.319 fΩ m² in r²SCAN. In r²SCAN and PBEsol and LAK this cell or the clean one lacks the second, refined self-consistent run, so their difference is less sure. In the transmission's longer slab r²SCAN leaves a force of 0.14 eV/Å on a relaxed atom.", "r²SCAN": 0.105, "PBEsol": 0.102, "LAK": 0.112}, {"member": "Ti", "note": "The clean boundary has 0.319 fΩ m² in r²SCAN. In r²SCAN and PBEsol and LAK this cell or the clean one lacks the second, refined self-consistent run, so their difference is less sure. In the transmission's longer slab r²SCAN leaves a force of 0.14 eV/Å on a relaxed atom.", "r²SCAN": 0.12, "PBEsol": 0.117, "LAK": 0.125}, {"member": "W", "note": "The clean boundary has 0.319 fΩ m² in r²SCAN. In r²SCAN and PBEsol and LAK this cell or the clean one lacks the second, refined self-consistent run, so their difference is less sure. In the transmission's longer slab r²SCAN leaves a force of 0.14 eV/Å on a relaxed atom.", "r²SCAN": 0.061, "PBEsol": 0.058, "LAK": 0.066}, {"member": "Zn", "note": "The clean boundary has 0.319 fΩ m² in r²SCAN. In r²SCAN and PBEsol and LAK this cell or the clean one lacks the second, refined self-consistent run, so their difference is less sure. In the transmission's longer slab r²SCAN leaves a force of 0.16 eV/Å on a relaxed atom.", "r²SCAN": 0.14, "PBEsol": 0.139, "LAK": 0.141}], "agreement": {"margin": 0.0096, "PBEsol against r²SCAN": {"on_each_member's_sign": {"agree": 23, "disagree": 0}, "on_each_pair's_order": {"agree": 230, "disagree": 2, "too_close_to_tell": 21}, "mean_difference": -0.00417, "mean_absolute_difference_as_percent_of_the_mean_size": 4.0, "mean_absolute_difference_in_changes_between_members_as_percent_of_their_mean_size": 9.5}, "LAK against r²SCAN": {"on_each_member's_sign": {"agree": 21, "disagree": 0}, "on_each_pair's_order": {"agree": 195, "disagree": 0, "too_close_to_tell": 15}, "mean_difference": 0.00262, "mean_absolute_difference_as_percent_of_the_mean_size": 2.5, "mean_absolute_difference_in_changes_between_members_as_percent_of_their_mean_size": 3.3}, "LDA against r²SCAN": {"on_each_member's_sign": {"agree": 2, "disagree": 0}, "on_each_pair's_order": {"agree": 1, "disagree": 0}, "mean_difference": -0.038, "mean_absolute_difference_as_percent_of_the_mean_size": 65.0, "mean_absolute_difference_in_changes_between_members_as_percent_of_their_mean_size": 56.4}}}, {"quantity": "the added specific resistance at 4.5 guests per nm², in fΩ m²", "methods_and_checks": [{"for": ["Ag", "Al", "B", "C", "Cl", "Cu", "F", "H", "Mg", "Mo", "N", "Ni", "O", "P", "S", "Si", "Sn", "Ta", "Ti", "W", "Zn"], "about": "Landauer transmission from plane-wave DFT, in r²SCAN, PBEsol and LAK (the meta-GGA of Lebeda, Aschebrock and Kümmel), across one flat, ordered boundary that r²SCAN relaxed from potentials' proposals. The resistance leaves out the perfect crystals' ballistic one. We found no usable measurement of what a known amount of an impurity adds to a boundary's resistance. On elemental metals' clean boundaries this method missed its lab check, as in earlier studies, since real polycrystals resisted up to several times as much. The guests are an ordered array, relaxed from the lowest site that a dilute search found."}, {"for": ["Co", "Mn"], "about": "The resistance leaves out the perfect crystals' ballistic one. We found no usable measurement of what a known amount of an impurity adds to a boundary's resistance. On elemental metals' clean boundaries this method missed its lab check, as in earlier studies, since real polycrystals resisted up to several times as much. The guests are an ordered array, relaxed from the lowest site that a dilute search found."}], "members": [{"member": "Ag", "note": "The clean boundary has 0.319 fΩ m² in r²SCAN. In r²SCAN and PBEsol and LAK this cell or the clean one lacks the second, refined self-consistent run, so their difference is less sure. In the transmission's longer slab r²SCAN leaves a force of 0.14 eV/Å on a relaxed atom.", "r²SCAN": 0.2, "PBEsol": 0.197, "LAK": 0.206}, {"member": "Al", "note": "The clean boundary has 0.319 fΩ m² in r²SCAN. In r²SCAN and PBEsol and LAK this cell or the clean one lacks the second, refined self-consistent run, so their difference is less sure. In the transmission's longer slab r²SCAN leaves a force of 0.16 eV/Å on a relaxed atom.", "r²SCAN": 0.329, "PBEsol": 0.325, "LAK": 0.337}, {"member": "B", "note": "The clean boundary has 0.319 fΩ m² in r²SCAN. In r²SCAN and PBEsol and LAK this cell or the clean one lacks the second, refined self-consistent run, so their difference is less sure. In the transmission's longer slab r²SCAN leaves a force of 0.14 eV/Å on a relaxed atom.", "r²SCAN": 0.05, "PBEsol": 0.047, "LAK": 0.055}, {"member": "C", "note": "The clean boundary has 0.319 fΩ m² in r²SCAN. In r²SCAN and PBEsol and LAK this cell or the clean one lacks the second, refined self-consistent run, so their difference is less sure. In the transmission's longer slab r²SCAN leaves a force of 0.14 eV/Å on a relaxed atom.", "r²SCAN": 0.065, "PBEsol": 0.062, "LAK": 0.07}, {"member": "Cl", "note": "The clean boundary has 0.319 fΩ m² in r²SCAN. In r²SCAN and PBEsol and LAK this cell or the clean one lacks the second, refined self-consistent run, so their difference is less sure. In the transmission's longer slab r²SCAN leaves a force of 0.16 eV/Å on a relaxed atom.", "r²SCAN": 0.289, "PBEsol": 0.297, "LAK": 0.285}, {"member": "Co", "r²SCAN": 0.078, "PBEsol": 0.042, "LDA": 0.03}, {"member": "Cu", "note": "The clean boundary has 0.319 fΩ m² in r²SCAN. In r²SCAN and PBEsol and LAK this cell or the clean one lacks the second, refined self-consistent run, so their difference is less sure. In the transmission's longer slab r²SCAN leaves a force of 0.15 eV/Å on a relaxed atom.", "r²SCAN": 0.173, "PBEsol": 0.172, "LAK": 0.176}, {"member": "F", "note": "The clean boundary has 0.318 fΩ m² in r²SCAN. In r²SCAN and PBEsol and LAK this cell or the clean one lacks the second, refined self-consistent run, so their difference is less sure. In the transmission's longer slab r²SCAN leaves a force of 0.15 eV/Å on a relaxed atom.", "r²SCAN": 0.34, "PBEsol": 0.338, "LAK": 0.343}, {"member": "H", "note": "The clean boundary has 0.318 fΩ m² in r²SCAN. In r²SCAN and PBEsol and LAK this cell or the clean one lacks the second, refined self-consistent run, so their difference is less sure. In the transmission's longer slab r²SCAN leaves a force of 0.14 eV/Å on a relaxed atom.", "r²SCAN": 0.026, "PBEsol": 0.026, "LAK": 0.027}, {"member": "Mg", "note": "The clean boundary has 0.319 fΩ m² in r²SCAN. In r²SCAN and PBEsol and LAK this cell or the clean one lacks the second, refined self-consistent run, so their difference is less sure. In the transmission's longer slab r²SCAN leaves a force of 0.14 eV/Å on a relaxed atom.", "r²SCAN": 0.346, "PBEsol": 0.347, "LAK": 0.348}, {"member": "Mn", "r²SCAN": 0.174, "PBEsol": 0.074, "LDA": 0.042}, {"member": "Mo", "note": "The clean boundary has 0.319 fΩ m² in r²SCAN. In r²SCAN and PBEsol and LAK this cell or the clean one lacks the second, refined self-consistent run, so their difference is less sure. In the transmission's longer slab r²SCAN leaves a force of 0.14 eV/Å on a relaxed atom.", "r²SCAN": 0.079, "PBEsol": 0.076, "LAK": 0.084}, {"member": "N", "note": "The clean boundary has 0.318 fΩ m² in r²SCAN. In r²SCAN and PBEsol and LAK this cell or the clean one lacks the second, refined self-consistent run, so their difference is less sure. In the transmission's longer slab r²SCAN leaves a force of 0.15 eV/Å on a relaxed atom.", "r²SCAN": 0.133, "PBEsol": 0.129, "LAK": 0.139}, {"member": "Ni", "note": "The clean boundary has 0.319 fΩ m² in r²SCAN. In r²SCAN and PBEsol and LAK this cell or the clean one lacks the second, refined self-consistent run, so their difference is less sure. In the transmission's longer slab r²SCAN leaves a force of 0.15 eV/Å on a relaxed atom.", "r²SCAN": 0.103, "PBEsol": 0.103, "LAK": 0.103}, {"member": "O", "note": "The clean boundary has 0.318 fΩ m² in r²SCAN. In r²SCAN and PBEsol and LAK this cell or the clean one lacks the second, refined self-consistent run, so their difference is less sure. In the transmission's longer slab r²SCAN leaves a force of 0.15 eV/Å on a relaxed atom.", "r²SCAN": 0.272, "PBEsol": 0.266, "LAK": 0.282}, {"member": "P", "note": "The clean boundary has 0.319 fΩ m² in r²SCAN. In r²SCAN and PBEsol and LAK this cell or the clean one lacks the second, refined self-consistent run, so their difference is less sure. In the transmission's longer slab r²SCAN leaves a force of 0.16 eV/Å on a relaxed atom.", "r²SCAN": 0.322, "PBEsol": 0.323, "LAK": 0.323}, {"member": "S", "note": "The clean boundary has 0.319 fΩ m² in r²SCAN. In r²SCAN and PBEsol and LAK this cell or the clean one lacks the second, refined self-consistent run, so their difference is less sure. In the transmission's longer slab r²SCAN leaves a force of 0.16 eV/Å on a relaxed atom.", "r²SCAN": 0.273, "PBEsol": 0.277, "LAK": 0.271}, {"member": "Si", "note": "The clean boundary has 0.319 fΩ m² in r²SCAN. In r²SCAN and PBEsol and LAK this cell or the clean one lacks the second, refined self-consistent run, so their difference is less sure. In the transmission's longer slab r²SCAN leaves a force of 0.16 eV/Å on a relaxed atom.", "r²SCAN": 0.34, "PBEsol": 0.338, "LAK": 0.344}, {"member": "Sn", "note": "The clean boundary has 0.319 fΩ m² in r²SCAN. In r²SCAN and PBEsol and LAK this cell or the clean one lacks the second, refined self-consistent run, so their difference is less sure. In the transmission's longer slab r²SCAN leaves a force of 0.13 eV/Å on a relaxed atom.", "r²SCAN": 0.348, "PBEsol": 0.353, "LAK": 0.348}, {"member": "Ta", "note": "The clean boundary has 0.319 fΩ m² in r²SCAN. In r²SCAN and PBEsol and LAK this cell or the clean one lacks the second, refined self-consistent run, so their difference is less sure. In the transmission's longer slab r²SCAN leaves a force of 0.14 eV/Å on a relaxed atom.", "r²SCAN": 0.179, "PBEsol": 0.172, "LAK": 0.191}, {"member": "Ti", "note": "The clean boundary has 0.319 fΩ m² in r²SCAN. In r²SCAN and PBEsol and LAK this cell or the clean one lacks the second, refined self-consistent run, so their difference is less sure. In the transmission's longer slab r²SCAN leaves a force of 0.14 eV/Å on a relaxed atom.", "r²SCAN": 0.185, "PBEsol": 0.187, "LAK": 0.188}, {"member": "W", "note": "The clean boundary has 0.319 fΩ m² in r²SCAN. In r²SCAN and PBEsol and LAK this cell or the clean one lacks the second, refined self-consistent run, so their difference is less sure. In the transmission's longer slab r²SCAN leaves a force of 0.14 eV/Å on a relaxed atom.", "r²SCAN": 0.095, "PBEsol": 0.09, "LAK": 0.104}, {"member": "Zn", "note": "The clean boundary has 0.319 fΩ m² in r²SCAN. In r²SCAN and PBEsol and LAK this cell or the clean one lacks the second, refined self-consistent run, so their difference is less sure. In the transmission's longer slab r²SCAN leaves a force of 0.15 eV/Å on a relaxed atom.", "r²SCAN": 0.244, "PBEsol": 0.243, "LAK": 0.247}], "agreement": {"margin": 0.0096, "PBEsol against r²SCAN": {"on_each_member's_sign": {"agree": 23, "disagree": 0}, "on_each_pair's_order": {"agree": 233, "disagree": 4, "too_close_to_tell": 16}, "mean_difference": -0.00691, "mean_absolute_difference_as_percent_of_the_mean_size": 4.3, "mean_absolute_difference_in_changes_between_members_as_percent_of_their_mean_size": 11.6}, "LAK against r²SCAN": {"on_each_member's_sign": {"agree": 21, "disagree": 0}, "on_each_pair's_order": {"agree": 196, "disagree": 0, "too_close_to_tell": 14}, "mean_difference": 0.00381, "mean_absolute_difference_as_percent_of_the_mean_size": 2.1, "mean_absolute_difference_in_changes_between_members_as_percent_of_their_mean_size": 3.5}, "LDA against r²SCAN": {"on_each_member's_sign": {"agree": 2, "disagree": 0}, "on_each_pair's_order": {"agree": 1, "disagree": 0}, "mean_difference": -0.09, "mean_absolute_difference_as_percent_of_the_mean_size": 71.4, "mean_absolute_difference_in_changes_between_members_as_percent_of_their_mean_size": 87.5}}}]}